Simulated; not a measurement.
{"formula": "YCoGa", "space_group": "Pnma", "property": "altermagnetism and spin splitting", "method": {"name": "r²SCAN", "program": "The DFT code and BoltzTraP2 26.3.1", "known_error": "Its classing of a given order agreed with a second analysis for all 137 antiferromagnets in our tests, and r²SCAN overstated the largest splitting by 40% in the one metal that we set against photoemission (Yang et al., arXiv:2405.12575)."}, "notes": ["The remaining notes are on the crystal's structure and ground state.", "A crystal with this formula and space group has been made, but this one began from another, predicted structure, and needn't have the same arrangement of atoms.", "r²SCAN puts the magnetic metals Cr, Fe and Co too low in energy beside many of their compounds, so one that has been made can seem unstable, most of all where that element is among its competing phases.", "A non-collinear magnetic order, of which none was calculated, may be lower.", "r²SCAN can give a metal moments that are too large, or that the real one lacks, and can choose the wrong order."], "caution": "The crystal's structure or ground state is in some doubt; see the notes after the results.", "structure": {"cell": {"a": 7.214, "b": 4.418, "c": 6.85}, "sites": [["Y", "4c", 0.0206, 0.25, 0.1956], ["Co", "4c", 0.3446, 0.25, 0.9285], ["Ga", "4c", 0.1938, 0.25, 0.6041]], "relaxed_in": "r²SCAN", "starting_structure": "a calculated one from the Open Quantum Materials Database"}, "values": {"is_altermagnet": true, "largest_spin_moment_within_a_sphere_μB": 1.48, "wave_type": "d", "mean_splitting_in_the_top_1_eV_of_filled_states_eV": 0.048, "mean_splitting_in_the_bottom_1_eV_of_empty_states_eV": 0.057, "largest_splitting_in_those_filled_states_eV": 0.419, "largest_spin_polarisation_of_a_current_percent": 16, "is_clearly_below_other_sorts_of_order": null, "best_other_order_less_best_altermagnet_meV_per_magnetic_atom": 12}, "ground_state": {"method": "r²SCAN", "program": "dft", "energy_above_hull_meV_per_atom": 52, "magnetic_order": "antiferromagnetic"}, "notes_on_the_results": {"notes": ["In the calculated order, spins are parallel out to 3.30 Å, and opposed in all of the Co–Co pairs at 4.30 Å and in all at 4.36 Å. The real crystal's pattern can be another.", "It is an altermagnet, of d-wave type. No translation or inversion takes one spin's atoms to the other's, but a twofold screw rotation does. So the two spins' bands are split, with a sign that changes across two surfaces through Γ. Of the orders that were searched, the best that isn't an altermagnet lies 12 meV per Co higher. That compares the best order of each sort on the structure and k-points of the search's rougher runs, and so leaves out what each gains by relaxing. An order that alternates from cell to cell is no altermagnet. For each of the 7 distinct ways to double the cell, the one that is most like this order was also run, with no atom moved from this order's own relaxed structure. The lowest of those, which alternates across the (011) planes, lies 19 meV per Co higher. The energy that is given for the best other order counts the lowest of the doubled cells too.", "The splittings leave out spin–orbit coupling, and are between each band and the same band of the other spin at its k-point. A mean splitting is over a mesh of 1,009 k-points that is skewed to keep off the planes where symmetry allows no splitting. The largest splitting found in the top 1 eV of the filled states is 0.42 eV, between −0.52 and −0.10 eV from the Fermi level, at a point near k = (0.32, 0.33, 0.22). Bands are paired in order of energy, which understates a splitting where they cross. By BoltzTraP2, at 300 K and with one relaxation time for both spins, a current is polarised by up to 16%, one way along [2 0 3] and the other way along [2 0 −3]. Here k is in the reciprocal axes of the conventional cell.", "The remaining notes are on the crystal's structure and ground state.", "Learned potentials relaxed some other structures of this formula and put them higher, and DFT didn't calculate them, so one may still be lower."]}, "run_times": {"this_property": ["r²SCAN single point with band energies (12 atoms, 400 k-points, bands at 504 k-points, spin-polarised): 66 s on 16 vCPUs (Intel Xeon).", "BoltzTraP2, band interpolation and Boltzmann transport for one spin (12 atoms, 9 bands, 258 irreducible k-points): 3 s on 16 vCPUs (AMD EPYC).", "r²SCAN single point, 8 runs (spin-polarised): from 18 s to 50 s (both of those: 24 atoms, 96 k-points) on 16 vCPUs, summing to 4.4 min.", "Together these used 89 vCPU-minutes."]}}